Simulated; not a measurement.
{"formula": "InO", "space_group": "I4/mmm", "property": "band gap under pressure", "method": {"name": "r²SCAN, from cells of slightly less and more volume with the shape and atoms relaxed, at 0 K", "program": "dft", "known_error": "In our tests of r²SCAN on nine mostly stiff crystals without moments, the gap's dE/d ln V was on average 1.0 eV from the measured one and its dE/dP 7 meV per GPa, though a soft crystal's error per GPa can be many times that."}, "notes": ["The remaining notes are on the crystal's structure and ground state.", "The gap of an oxide of Zn, Cd, In or tetravalent Sn in r²SCAN is often half the real one."], "structure": {"cell": {"a": 3.914, "c": 9.507}, "sites": [["In", "4e", 0, 0, 0.1458], ["O", "4d", 0, 0.5, 0.25]], "relaxed_in": "r²SCAN", "starting_structure": "a calculated one from the Alexandria database"}, "values": {"gap_slope_with_pressure_meV_per_GPa": 75.4, "gap_slope_with_log_volume_eV": -7.26, "least_direct_gap_slope_with_log_volume_eV": -7.26, "hydrostatic_bulk_modulus_GPa": 96.4}, "ground_state": {"method": "r²SCAN", "program": "dft", "energy_above_hull_meV_per_atom": 0, "band_gap_eV": 1.07, "magnetic_order": "none"}, "notes_on_the_results": {"notes": ["With 2% less and more volume (steps of 0.02 in ln V), and the shape and atoms relaxed, the pressure changes by +2.02 and −1.84 GPa, which is a bulk modulus of 96.4 GPa. Each 1% of volume changes a by 0.34% and c by 0.33%.", "The r²SCAN gap changes by +146 meV when squeezed and by −144 meV when stretched, so dE/d ln V is −7.26 eV and dE/dP is 75.4 meV per GPa.", "The gap stays direct, so the least direct gap has nearly the same slope."]}, "run_times": {"this_property": ["r²SCAN relaxation in a fixed cell, 5 runs (4 atoms, 512 k-points): from 3 s (1 step) to 21 s (3 steps) on 4 vCPUs (AMD EPYC), summing to 59 s.", "r²SCAN single point with band energies, 3 runs (4 atoms, bands at 50 k-points): from 2 s (147 k-points) to 2 s (288 k-points) on 4 vCPUs (AMD EPYC), summing to 6 s.", "Together these used 4.3 vCPU-minutes."]}}